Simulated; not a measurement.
{"formula": "SrAt2", "space_group": "P-3m1", "property": "refractive index and optical absorption", "method": {"name": "r²SCAN with spin–orbit coupling, by independent particles, with the shift that would give HSE06's gap without the coupling, and without excitons, local fields or phonons", "program": "dft", "known_error": "In our tests it missed 15 measured gaps of compounds of Tl, Pb or Bi by 0.4 eV on average, mostly too low, and eight refractive indices were 4% too high."}, "notes": ["Each transition is smeared by 0.1 eV, which limits how well an onset is placed.", "Local fields would lower the index and the absorption most for light polarised perpendicular to its layers. In our tests on four layered semiconductors, that index less the one within the layers was 0.2 to 0.6 too high, so a large birefringence may be half the real one, and a small one many times too small or of the wrong sign.", "The onsets rest on HSE06's gap, which is too narrow in such halides, and leave out excitons, which lower a real edge and so take back part of that error. In our tests on five, that gap lay from 1.5 eV under the measured edge of absorption to 0.3 above it.", "The remaining notes are on the crystal's structure and ground state.", "Nearly all the compounds of At from which the hull is built are copies of like elements' compounds, so a missing competing phase is likelier than usual.", "Spin–orbit coupling, left out unless a result names it, is strong in At. In our r²SCAN tests it raised four astatides' formation energies by 0.2 eV per At atom, lowered KAtF₄'s by as much, and narrowed the astatides' gaps by up to 0.9 eV.", "The gap in r²SCAN+rVV10 is typically 20 to 30% too narrow, by our tests.", "With spin–orbit coupling a gap in r²SCAN+rVV10 is usually too narrow, so it needn't be nearer the real one than the gap without."], "structure": {"cell": {"a": 4.797, "c": 7.236}, "sites": [["Sr", "1a", 0, 0, 0], ["At", "2d", "1/3", "2/3", 0.2663]], "relaxed_in": "r²SCAN+rVV10", "starting_structure": "a guess, made by putting other elements into another crystal's structure, with its cell estimated from like compounds, by learned potentials and a fit to DFT's volumes"}, "values": {"refractive_index_at_long_wavelengths": 2.06, "electronic_permittivity": 4.26, "refractive_index_at_589_nm": 2.17, "refractive_index_at_589_nm_by_polarisation": {"across c": 2.18, "along c": 2.16}, "birefringence_at_long_wavelengths": 0.016, "birefringence_at_589_nm": 0.022, "abbe_number": 12, "onset_of_direct_absorption_at_1_per_μm_eV": 3.01, "onset_above_band_gap_eV": 0.13, "onset_of_direct_absorption_at_10_per_μm_eV": 3.93, "direct_absorption_at_589_nm_per_μm": 0, "efficiency_of_an_ideal_solar_cell_0.5_μm_thick_by_direct_absorption_percent": 4.6}, "ground_state": {"method": "r²SCAN+rVV10", "program": "dft", "energy_above_hull_meV_per_atom": 0, "magnetic_order": "none"}, "notes_on_the_results": {"notes": ["Every transition is moved up by 0.21 eV, which without the coupling would make the least direct gap 3.71 eV, as in HSE06. The coupling narrows r²SCAN's least direct gap by 0.83 eV, to 2.67 eV, which the shift makes 2.88 eV. It narrows r²SCAN's band gap by 0.83 eV, and the same change turns the 3.71 eV in HSE06 into 2.88 eV.", "Some polarisation reaches 1 per μm at 2.93 eV, and at 3.06 eV all of them do, a spread of 0.13 eV. By axis, it is first reached at 3.06 eV across c and 2.93 eV along c.", "Up to 10 eV, the mean ε₂, smoothed by 0.1 eV, has peaks of 5.8 at 5.7 eV and 5.8 at 6.7 eV.", "Sunlight (AM1.5G) offers 2.5 mA/cm² above the band gap of 2.88 eV, of which a film 500 nm thick on a mirror, with no reflection at its front, absorbs 2.0. With only the radiative loss of a perfect absorber with that gap, a film's efficiency would be 4.6%.", "Without the coupling, by the same functional and shift, absorption would reach 1 per μm at 3.88 eV, which is 0.17 eV above its band gap of 3.71 eV; the spread between polarisations would be 0.25 eV; the index at 589 nm would be 2.10; the Abbe number would be 17.5; a film's efficiency would be 0.2%."]}, "run_times": {"this_property": ["r²SCAN single point, 2 runs (3 atoms): 5 s (72 k-points) and 8 s (288 k-points) on 4 vCPUs (Intel Xeon).", "r²SCAN single point with band energies, 2 runs (3 atoms, 72 k-points): 5 s (bands at 3 k-points) and 11 s (bands at 68 k-points) on 4 vCPUs (Intel Xeon).", "HSE06 single point with band energies (3 atoms, 36 k-points, bands at 1 k-point): 12 s on 16 vCPUs (Intel Xeon).", "r²SCAN+SOC single point with band energies (3 atoms, 72 k-points, with a search for the band edges over many further k-points): 30 s on 16 vCPUs (Intel Xeon).", "r²SCAN+SOC single point with independent-particle optics (3 atoms, 144 k-points, 18,000-point k-mesh for the optics, 60 empty bands): 18 min on 32 vCPUs (Intel Xeon).", "r²SCAN single point with independent-particle optics (3 atoms, 144 k-points, 18,000-point k-mesh for the optics, 30 empty bands): 2.7 min on 16 vCPUs (Intel Xeon).", "r²SCAN single point with independent-particle optics (3 atoms, 144 k-points, 30 empty bands, k·p interpolation between the k-points): 4.6 min on 4 vCPUs (Intel Xeon).", "Together these used 11 vCPU-hours."]}}